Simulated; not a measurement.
{"formula": "ZrNiAl", "space_group": "Pnma", "property": "plasma frequency and Fermi velocity", "method": {"name": "r²SCAN", "program": "The DFT code and BoltzTraP2 26.3.1", "known_error": "In our tests on 28 metals, its plasma frequencies missed the measured ones by 13% in the median and were mostly too high, most of all in the magnets Fe and FeSn, at 1.7 and 2.6 times the measured."}, "notes": ["BoltzTraP2 interpolated the bands from 470 irreducible k-points. The sums over the Fermi surface are at 300 K, without spin–orbit coupling. The plasma frequency is Drude's, unscreened. All electrons are taken to have one mean free path λ, which isn't calculated. Correlations that make electrons heavier are left out."], "values": {"plasma_frequency_eV": 3.4, "rms_fermi_velocity_1e5_m_per_s": 3.26, "resistivity_times_mean_free_path_1e-16_ohm_m2": 14.8, "lowest_plasma_frequency_eV": 2.58, "highest_plasma_frequency_eV": 4.55, "resistivity_times_mean_free_path_along_best_axis_1e-16_ohm_m2": 8.59, "resistivity_times_mean_free_path_along_worst_axis_1e-16_ohm_m2": 24.2}, "structure": {"cell": {"a": 6.542, "b": 3.993, "c": 7.311}, "sites": [["Zr", "4c", 0.0178, 0.25, 0.18], ["Ni", "4c", 0.2663, 0.25, 0.8925], ["Al", "4c", 0.1486, 0.25, 0.5671]], "relaxed_in": "r²SCAN", "starting_structure": "a calculated one from the Alexandria database"}, "ground_state": {"method": "r²SCAN", "program": "dft", "energy_above_hull_meV_per_atom": 48, "magnetic_order": "none"}, "notes_on_the_results": {"notes": ["The plasma frequency is 4.55 eV along b, 2.72 along c and 2.58 along a, with a root mean square of 3.40. On their own k-mesh, these sums have 0.67 states per eV and atom at the Fermi level.", "The resistivity times λ is 8.59 × 10⁻¹⁶ Ω m² along b, 22.4 along c and 24.2 along a, with a harmonic mean of 14.8.", "The remaining notes are on the crystal's structure and ground state.", "The crystal lies 48 meV per atom above another structure of this formula, one from the Materials Project in space group P-62m."]}, "run_times": {"this_property": ["r²SCAN single point with band energies, 5 runs (12 atoms, 224 k-points): from 9 s (bands at 320 k-points) to 23 s (bands at 81 k-points) on 16 vCPUs, summing to 75 s.", "BoltzTraP2, band interpolation and Boltzmann transport, 3 runs (12 atoms): from 4 s (9 bands, 81 irreducible k-points) to 4 s (10 bands, 470 irreducible k-points) on 4 vCPUs (AMD EPYC), summing to 12 s.", "Together these used 21 vCPU-minutes."]}}